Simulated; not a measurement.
{"formula": "VMnAs", "space_group": "Pnma", "property": "relaxed structure and formation energy", "method": {"name": "r²SCAN", "program": "dft", "known_error": "On magnetic metals in our tests, it missed measured formation enthalpies by 0.08 eV per atom and volumes by 2% on average. Its competing phases and elements may have used any of our builds. Put on one zero, their energies agreed within 0.13 meV per atom in nine of ten, but about one magnetic run in fifty ended in another state."}, "notes": ["A learned potential took the relaxation's first steps, and DFT finished it. No distortion of lower symmetry was looked for, except any that an order of spins or orbitals brings, so the crystal may be unstable against one.", "The hull is built from a list of measured and predicted phases of these elements, in the same method. Most of those were relaxed by a learned potential and then loosely by DFT, which in a few left the potential's cell as it was.", "In our tests the cohesive energies of 22 transition metals missed by 0.4 eV per atom on average, and a compound carries its elements' errors in proportion.", "The states at the Fermi level are averaged over about 0.1 eV.", "The formation energy is relative to bcc V, antiferromagnetic δ-Mn (lower in r²SCAN than its usual form) and black As (not its usual form).", "r²SCAN can give a metal moments that are too large, or that the real one lacks, and can choose the wrong order.", "r²SCAN's large moments on V or Mn made several metals' volumes over 5% too large in our tests."], "structure": {"cell": {"a": 6.184, "b": 3.846, "c": 7.391}, "sites": [["V", "4c", 0.0413, 0.25, 0.1858], ["Mn", "4c", 0.1377, 0.25, 0.551], ["As", "4c", 0.237, 0.25, 0.8696]], "relaxed_in": "r²SCAN", "before_relaxation": {"source": "a calculated one from the Open Quantum Materials Database", "space_group": "Pnma", "cell": {"a": 6.028, "b": 3.709, "c": 7.177}, "sites": [["V", "4c", 0.0379, 0.25, 0.185], ["Mn", "4c", 0.1349, 0.25, 0.5518], ["As", "4c", 0.2434, 0.25, 0.8698]]}}, "values": {"formation_energy_eV_per_atom": -0.43, "energy_above_hull_meV_per_atom": 66, "cohesive_energy_eV_per_atom": 4.02, "band_gap_eV": 0.0, "states_at_fermi_level_per_eV_per_atom": 0.34, "unenhanced_sommerfeld_coefficient_mJ_per_K2_per_mol_of_atoms": 0.8, "density_g_per_cm3": 6.83, "volume_Å3_per_atom": 14.65, "magnetic_order": "ferrimagnetic", "kind_of_order_is_decided_in_this_method": true, "net_moment_μB_per_formula_unit": 1.0, "dimensions_of_bonding": 3, "is_polar": false, "nearest_neighbours_Å": {"Mn–As": 2.43, "V–As": 2.61}, "neighbours": {"V": "5 As (2 at 2.61, 1 at 2.63 and 2 at 2.72 Å), 6 Mn at 2.76 to 3.05 Å and 2 V at 3.23 Å", "Mn": "4 As (1 at 2.43, 2 at 2.47 and 1 at 2.55 Å), 2 Mn at 2.68 Å and 6 V at 2.76 to 3.05 Å [MnAs₄ tetrahedron, angles 91 to 117°]", "As": "4 Mn (1 at 2.43, 2 at 2.47 and 1 at 2.55 Å) and 5 V (2 at 2.61, 1 at 2.63 and 2 at 2.72 Å)"}, "lowest_mixture_of_other_formulas": [{"formula": "Mn3As2", "space_group": "Ibam", "share_of_atoms": 0.556, "formation_energy_eV_per_atom": -0.43, "structure_is_from": "our own calculations"}, {"formula": "V3As", "space_group": "Pm-3n", "share_of_atoms": 0.444, "formation_energy_eV_per_atom": -0.527, "structure_is_from": "the Materials Project"}], "energy_above_that_mixture_meV_per_atom": 43}, "measured": ["Measured on MnVAs (P4/nmm): volume 14.97 Å³/atom (diffraction)."], "notes_on_the_results": {"notes": ["Through its 5 As, V shares edges with 6 V and 6 Mn, and corners with 8 V (V–As–V 132 to 141°) and 8 Mn. Through its 4 As, Mn shares edges with 6 V and 2 Mn, and corners with 8 V and 8 Mn (Mn–As–Mn 102 to 127°).", "The crystal lies 66 meV per atom above another structure of this formula, a measured one (COD 1008988) in space group P4/nmm. That structure has a formation energy of −0.496 eV per atom and 14.9 Å³ per atom, and is listed with 6 atoms in its primitive cell. On its own mesh of k-points, that structure's gap is zero in r²SCAN (a full calculation may find another magnetic order, and a gap that differs by about 1 eV).", "The relaxed crystal is itself among the listed phases, one built by analogy with a form of VNiAs."]}, "run_times": {"relaxation_and_ground_state": ["The learned potential PET-OMat, first guess at the structure, which DFT may not use (12 atoms): 8 s on 4 vCPUs (Intel Xeon).", "r²SCAN single point, 11 runs (12 atoms, spin-polarised): from 13 s to 2.3 min (both of those: 240 k-points, light settings) on 4 vCPUs, summing to 11 min.", "r²SCAN single point, 45 runs (spin-polarised): from 7 s to 71 s (both of those: 12 atoms, 240 k-points, light settings) on 16 vCPUs, summing to 22 min.", "r²SCAN relaxation, 3 runs (spin-polarised): from 24 s (12 atoms, 240 k-points, 11 steps) to 62 s (12 atoms, 224 k-points, 8 steps) on 16 vCPUs, summing to 2.3 min.", "r²SCAN single point with band energies (12 atoms, 480 k-points, bands at 212 k-points, spin-polarised): 56 s on 16 vCPUs (Intel Xeon).", "Together these used 7.4 vCPU-hours."]}}